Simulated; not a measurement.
{"formula": "Ta3Nb3Ir2", "space_group": "R32", "property": "orbital make-up of the electronic states", "method": {"name": "r²SCAN, with Löwdin's projections of the states", "program": "our DFT code", "known_error": "In our tests on 61 crystals, our DFT code and VASP agreed within 0.05 eV on a centre and 1 point on a share nine times in ten, but another choice of orbitals often changes a share by 10 to 60% of itself, and typically moves a centre by 0.1 eV, or by 0.3 for an early metal's d and 0.7 for a metal's p."}, "notes": ["Our DFT code projects the states on free atoms' orbitals, made orthogonal by Löwdin's method, and our own script averages over energy, so counts and shares are approximate.", "A shell's centre is the mean energy of the middle 80% of its filled states, over all its element's atoms, and its marks are the means around their 10% and 90% points. Its count includes its share of the bonds, so a formally empty shell has one too.", "Energies are from the Fermi level, and states are counted down to −12 eV, or −17 for Ta 5d and Nb 4d. A shell may have gaps between its marks, so its centre is a mean and needn't be a level. Weight in a distant band can pull a mark far out, and the centre too.", "Densities of states are of both spins, and are converged to about 5%, except beside narrow peaks and in dips. Those at the Fermi level are averaged over about 0.1 eV, so beside a steep edge they take in its tail.", "The rest of the states lies in shells that aren't named, such as most elements' outer s, or in no orbital, as between the atoms. Most metals' empty p shells aren't projected on, so their neighbours' counts and shares take in part of that weight.", "These states are calculated without spin–orbit coupling, which would split Ir 5d and Ta 5d."], "values": {"filled_shells": {"Ta 5d": {"electrons_per_atom": 3.9, "centre_eV": -2.57, "lower_mark_eV": -5.0, "upper_mark_eV": -0.8}, "Nb 4d": {"electrons_per_atom": 4.3, "centre_eV": -2.54, "lower_mark_eV": -5.1, "upper_mark_eV": -0.8}, "Ir 5d": {"electrons_per_atom": 7.8, "centre_eV": -3.67, "lower_mark_eV": -5.0, "upper_mark_eV": -1.7}}, "states_at_the_fermi_level_per_eV_per_atom": 0.4, "mean_states_per_eV_per_atom_in_ranges_from_the_fermi_level": {"−1.5 to 0 eV": 0.78, "−0.3 to 0 eV": 0.37, "0 to 0.3 eV": 0.62, "0 to 1.5 eV": 0.89}, "shares_at_the_fermi_level_percent": {"Nb 4d": 41, "Ta 5d": 32, "Ir 5d": 16, "the rest": 11}, "states_at_the_fermi_level_per_eV_per_atom_of_its_element": {"Ta 5d": 0.34, "Nb 4d": 0.44, "Ir 5d": 0.25}}, "structure": {"cell": {"a": 7.277, "c": 8.912}, "sites": [["Ta", "9d", 0.7503, 0, 0], ["Nb", "9e", 0.2503, 0, 0.5], ["Ir", "6c", 0, 0, 0.2482]], "relaxed_in": "r²SCAN", "starting_structure": "a calculated one from the Open Quantum Materials Database"}, "ground_state": {"method": "r²SCAN", "program": "our DFT code", "energy_above_hull_meV_per_atom": 1, "magnetic_order": "none"}, "notes_on_the_results": {"notes": ["Within 1.5 eV of the Fermi level the density of states, per eV and atom and averaged over about 0.1 eV, is highest (1.25) at −1.10 eV. It stays above half of that from −2.38 to −0.83 eV, which reaches beyond those 1.5 eV. Within 1.5 eV of the Fermi level it is lowest (0.36) at −0.15 eV."]}, "run_times": {"this_property": ["Our DFT code, r²SCAN single point with density of states (8 atoms, 7×7×7 k-mesh, 13×13×13 k-mesh for the density of states): 26 s on 16 vCPUs (AMD EPYC)."]}}